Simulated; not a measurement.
{"formula": "IrZn4", "space_group": "C2/c", "property": "orbital make-up of the electronic states", "method": {"name": "r²SCAN, with Löwdin's projections of the states", "program": "our DFT code", "known_error": "In our tests on 61 crystals, our DFT code and VASP agreed within 0.05 eV on a centre and 1 point on a share nine times in ten, but another choice of orbitals often changes a share by 10 to 60% of itself, and typically moves a centre by 0.1 eV, or by 0.3 for an early metal's d and 0.7 for a metal's p."}, "notes": ["Our DFT code projects the states on free atoms' orbitals, made orthogonal by Löwdin's method, and our own script averages over energy, so counts and shares are approximate.", "A shell's centre is the mean energy of the middle 80% of its filled states, over all its element's atoms, and its marks are the means around their 10% and 90% points. Its count includes its share of the bonds, so a formally empty shell has one too.", "In our tests against measurement (in arXiv:1505.05245 and arXiv:2007.11150), r²SCAN put the d states of Zn and Cd 1.6 to 3.2 eV too high.", "Energies are from the Fermi level, and states are counted down to −12 eV, or −17 for Zn 3d. A shell may have gaps between its marks, so its centre is a mean and needn't be a level. Weight in a distant band can pull a mark far out, and the centre too.", "Densities of states are of both spins, and are converged to about 5%, except beside narrow peaks and in dips. Those at the Fermi level are averaged over about 0.1 eV, so beside a steep edge they take in its tail.", "These states are calculated without spin–orbit coupling, which would split Ir 5d."], "caution": "Some of these results are doubtful; see the notes after them.", "values": {"filled_shells": {"Ir 5d": {"electrons_per_atom": 8.6, "centre_eV": -2.8, "lower_mark_eV": -5.8, "upper_mark_eV": -1.4}, "Zn 3d": {"electrons_per_atom": 10.0, "centre_eV": -7.69, "lower_mark_eV": -8.4, "upper_mark_eV": -7.0}}, "states_at_the_fermi_level_per_eV_per_atom": 0.33, "mean_states_per_eV_per_atom_in_ranges_from_the_fermi_level": {"−1.5 to 0 eV": 0.32, "−0.3 to 0 eV": 0.3, "0 to 0.3 eV": 0.25, "0 to 1.5 eV": 0.27}, "shares_at_the_fermi_level_percent": {"Ir 5d": 37, "Zn 3d": 2, "the rest": 61}, "states_at_the_fermi_level_per_eV_per_atom_of_its_element": {"Ir 5d": 0.62, "Zn 3d": 0.009}}, "structure": {"cell": {"a": 9.136, "b": 4.717, "c": 6.839, "beta": 110.96}, "sites": [["Ir", "4e", 0, 0.1678, 0.25], ["Zn", "8f", 0.0883, 0.3291, 0.945], ["Zn", "8f", 0.2064, 0.1431, 0.6481]], "relaxed_in": "r²SCAN", "starting_structure": "a guess, made by putting other elements into another crystal's structure, and relaxing or resizing it with learned potentials"}, "ground_state": {"method": "r²SCAN", "program": "our DFT code", "energy_above_hull_meV_per_atom": 0, "magnetic_order": "none"}, "notes_on_the_results": {"notes": ["Within 1.5 eV of the Fermi level the density of states, per eV and atom and averaged over about 0.1 eV, is highest (0.49) at the lower end of that range. Within 1.5 eV of the Fermi level it is lowest (0.21) at +0.30 eV.", "The rest of the states lies in shells that aren't named, such as most elements' outer s, or in no orbital, as between the atoms. At the Fermi level it is so large that the named shells are a poor description. Most metals' empty p shells aren't projected on, so their neighbours' counts and shares take in part of that weight.", "The remaining notes are on the crystal's structure and ground state.", "Learned potentials relaxed some other structures of this formula and put them higher, and DFT didn't calculate them, so one may still be lower."]}, "run_times": {"this_property": ["Our DFT code, r²SCAN single point with density of states (10 atoms, 486 k-points, 2,816-point k-mesh for the density of states): 30 s on 16 vCPUs (AMD EPYC)."]}}